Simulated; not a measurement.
{"formula": "NaGdTiO4", "space_group": "Pbcm", "property": "Mössbauer parameters", "of": {"nucleus": "155Gd"}, "method": {"name": "r²SCAN", "program": "dft", "known_error": "In our tests its isomer shifts missed 17 measured ones by 0.02 mm/s on average, of a range of 0.7."}, "notes": ["The parameters are for atoms at rest. Velocities are for the γ ray of 86.5 keV. The coupling is eQVzz, for the ground level's tabulated quadrupole moment Q of +1270 mb (Stone, IAEA, INDC(NDS)-0833, 2021).", "The isomer shift is against a source in SmPd₃, from the density at the nucleus by a straight line that is fitted to the measured shifts of 17 sites. Thirteen of those sites are in closely related silicides, and none is in an oxide. In our tests on three metals, Vzz was 0.4 to 1.6 times the measured one.", "Spin–orbit coupling is left out, which can move the gradients at and beside Gd. In our tests it moved some heavy elements' by next to nothing, and Bi's in Bi₂Se₃ by over half.", "The gradients are those of the magnetic state, whose order, uneven filling of the orbitals or slight distortion can give a site a gradient or an asymmetry that the structure's symmetry forbids.", "The remaining notes are on the crystal's structure and ground state.", "In a wide-gap oxide of Ti, V, Nb, Ta, Mo or W, the gap in r²SCAN is typically 0 to 15% below the measured edge of absorption, by our tests.", "r²SCAN can choose the wrong magnetic order, or give one to a crystal that really has none."], "structure": {"cell": {"a": 12.571, "b": 5.353, "c": 5.252}, "sites": [["Na", "4d", 0.0854, 0.0016, 0.25], ["Gd", "4d", 0.3929, 0.0203, 0.25], ["Ti", "4d", 0.2329, 0.5073, 0.25], ["O", "4c", 0.2564, 0.25, 0], ["O", "4c", 0.7181, 0.25, 0], ["O", "4d", 0.0951, 0.5399, 0.25], ["O", "4d", 0.4334, 0.4417, 0.25]], "relaxed_in": "r²SCAN", "starting_structure": "a calculated one from the Materials Project"}, "values": {"sites": {"Gd": {"isomer_shift_mm_per_s": 0.57, "quadrupole_coupling_mm_per_s": -7.95, "Vzz_1e21_V_per_m2": -18.1, "asymmetry": 0.65, "Vzz_axis": "at 29° to its shortest bond (to O)"}}}, "ground_state": {"method": "r²SCAN", "program": "dft", "energy_above_hull_meV_per_atom": 13, "magnetic_order": "antiferromagnetic"}, "notes_on_the_results": {"notes": ["No hyperfine field is given, since in our tests at Eu and Gd its contact part was 3 to 8 times the whole measured field."]}, "run_times": {"this_property": ["r²SCAN single point with electric field gradients (28 atoms, 100 k-points, spin-polarised): 74 s on 16 vCPUs (AMD EPYC)."]}}